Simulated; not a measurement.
{"material": "amorphous MgAl₂O₄", "defect": "C in place of O", "method": "These results are calculated by density functional theory, in the hybrid HSE06 unless a key names another functional. The film is modelled by 6 periodic cells, with no surface, which were chosen from 8 for a low energy and a wide gap. First the learned potential PET-MAD-S 1.6 quenched them from the melt at about 60 K/ps, with springs to keep hot anions from pairing. r²SCAN then aged each by keeping whichever of over 100 local disturbances lowered it, and r²SCAN+rVV10 relaxed it to zero stress. Plain r²SCAN then relaxed its atoms once more. Each site is a random O atom of a cell. The film only relaxes about the defect, and isn't melted or annealed with it, so an impurity that was there during growth may be bonded otherwise. Our plane-wave PAW DFT code relaxed each charge at fixed volume and spin, first in r²SCAN (500 eV) from distorted starts and from the neighbouring charges' structures, and then in HSE06 (450 eV) from the best of those, at the k-point (¼, ¼, ¼), with Γ too for the band edges. Spin–orbit coupling and zero-point motion are left out. Charged cells have Kumagai and Oba's correction, and vertical levels that of Gake et al., both in our own code, with the film's dielectric constants from perturbation theory in r²SCAN, at Γ in one to three of its cells.", "known_error": "In our tests, mostly on vacancies, H and main-group guests in oxides and nitrides, a site's thermodynamic level in HSE06 moved by 0.05 eV in VASP at the same structures (root mean square), by 0.2 in a cell four times as large, and by 0.2 with 60% more starts, which moved a mean of six sites by 0.1. Most hardly moved, and a few by 1 eV or more. Those starts moved HSE06's vertical levels by 0.4 eV, and formation energies in both HSE06 and r²SCAN by 0.2, apart from two sites in Si₃N₄. Where we compared them, HSE06's gaps of such cells lay from about 1.5 eV under measured ones (SiO₂ and AlN) to about 1 over (Nb₂O₅), so whether a level near an edge is in a real film's gap isn't settled.", "check_against_measurements": "In HSE06, eleven vertical levels in amorphous oxides were 0.9 eV from measured absorption, photoemission and detrapping energies (root mean square), which misses our bar of 0.6, though an absorption also has the attraction that these leave out. The error in a change was 1.2 eV, against 2.1 for predicting none. HSE06's thermodynamic levels in two silicate glasses failed against redox potentials in melts: under 80% of pairs were in order, and changes were worse than predicting none. A melt compensates each charge and these cells don't, and the errors follow the defect's charge, by about 1 eV for each unit.", "definitions": "A level is the Fermi level at which two relaxed charges are equal in energy, whatever barrier lies between them. A vertical level keeps the atoms of its first charge, and has no attraction between electron and hole. Each method's edges are its own highest filled and lowest empty levels of the same cell with nothing added. They can be tail states, and they and the film's own traps can lie on the miscoordinated atoms that a fast quench leaves. U is the level at which a charge gains an electron less that at which it loses one. It is given only at sites where every carrier is on or beside the defect, so its mean needn't be the difference of the mean levels. A carrier counts as spread if under about half of it lies in a sphere of 15 atoms' volume. So small a cell can't hold a shallow, hydrogen-like state. A state with no unpaired electron is spin-restricted. Each method has its own state of each charge, which is the lowest that it found, except that one with a spread carrier has to be 0.7 eV lower to count, and one with a carrier trapped elsewhere 0.5 eV. Charges that weren't tried can be lower, as the film itself can trap further carriers. A bond is any contact within 0.45 Å of the covalent radii's sum that no third atom bridges at over 80°. Formation energies have the Fermi level at the method's own valence edge, and exchange atoms with graphite and O₂ molecules. They leave out what the glass itself gained, where undoing the defect shows a gain. An atom's spin or share is that in its Voronoi cell.", "charges_tried": ["+2", "+1", "0", "−1", "−2"], "site": "6 of 6", "place_angstrom": [6.17, 4.46, 10.26], "bonds_of_the_O_that_was_there_in_r2scan": "Al at 1.75, Al at 1.85, Mg at 1.94 Å", "the_host_cells_atoms_by_number_of_bonds_in_r2scan": {"Al": {"4": 23, "5": 6, "6": 1}, "Mg": {"4": 3, "5": 10, "6": 2}, "O": {"2": 1, "3": 36, "4": 23}}, "structure_before_relaxing_made_from_the_r2scan_host": {"lattice_angstrom": [[10.777, 0.455, 0.009], [0.46, 10.719, 0.26], [0.009, 0.255, 10.437]], "positions_angstrom": {"Al1": [5.58, 5.84, 9.17], "Al2": [3.42, 5.68, 2.55], "Al3": [3.19, 7.6, 10.4], "Al4": [10.91, 7.43, 4.45], "Al5": [8.45, 6.9, 9.33], "Al6": [9.54, 1.16, 0.2], "Al7": [2.92, 4.73, 9.94], "Al8": [7.82, 10.44, 2.09], "Al9": [3.44, 0.63, 5.79], "Al10": [1.06, 5.34, 6.93], "Al11": [5.1, 0.59, 8.4], "Al12": [5.46, 10.96, 3.28], "Al13": [1.21, 2.28, 7.05], "Al14": [6.69, 5.85, 2.71], "Al15": [5.14, 2.85, 4.36], "Al16": [1.05, 9.65, 5.52], "Al17": [4.01, 3.77, 7.15], "Al18": [10.53, 1.83, 4.26], "Al19": [8.96, 7.82, 1.98], "Al20": [1.14, 8.8, 1.33], "Al21": [8.56, 9.92, 9.48], "Al22": [2.88, 5.2, 4.97], "Al23": [10.39, 8.37, 7.39], "Al24": [2.62, 1.91, 9.52], "Al25": [9.21, 4.4, 7.42], "Al26": [1.63, 0.43, 1.91], "Al27": [6.62, 8.29, 3.85], "Al28": [11.25, 3.87, 10.9], "Al29": [7.09, 1.99, 6.51], "Al30": [5.28, 3.91, 1.31], "Mg31": [6.42, 8.4, 0.44], "Mg32": [6.76, 9.64, 7.0], "Mg33": [8.61, 10.13, 4.85], "Mg34": [3.24, 8.6, 4.04], "Mg35": [9.54, 4.7, 3.35], "Mg36": [6.44, 4.97, 5.8], "Mg37": [7.59, 2.41, 3.0], "Mg38": [1.14, 10.15, 9.04], "Mg39": [9.51, 1.0, 7.07], "Mg40": [8.37, 6.99, 5.31], "Mg41": [8.75, 4.52, 0.59], "Mg42": [4.3, 10.02, 1.06], "Mg43": [0.45, 5.89, 0.9], "Mg44": [6.89, 3.56, 8.7], "Mg45": [2.75, 2.63, 2.42], "O46": [10.46, 10.87, 4.7], "O47": [2.54, 9.39, 2.22], "O48": [1.3, 1.29, 8.51], "O49": [1.77, 8.66, 10.11], "O50": [1.33, 8.23, 4.53], "O51": [3.48, 6.61, 4.06], "O52": [3.31, 3.4, 8.81], "O53": [2.79, 4.26, 3.44], "O54": [5.02, 10.57, 7.17], "O55": [7.74, 4.51, 2.29], "O56": [11.22, 9.96, 7.28], "O57": [10.61, 4.61, 1.73], "O58": [6.79, 0.56, 3.42], "O59": [9.0, 8.45, 8.53], "O60": [0.23, 3.79, 7.29], "O61": [2.77, 5.04, 6.8], "O62": [7.05, 7.43, 2.1], "O63": [9.5, 6.68, 3.57], "O64": [8.37, 9.09, 3.19], "O65": [1.2, 4.74, 10.0], "O66": [4.53, 8.32, 0.25], "O67": [2.71, 10.2, 5.5], "O68": [9.26, 2.89, 3.88], "O69": [8.2, 11.1, 6.63], "O70": [6.72, 2.97, 5.14], "O71": [2.91, 2.23, 6.52], "O72": [7.25, 8.64, 5.49], "O73": [3.59, 3.76, 0.94], "O74": [3.87, 0.73, 9.61], "O75": [3.85, 6.18, 9.47], "O76": [6.9, 10.19, 9.01], "O77": [8.41, 9.19, 0.7], "O78": [9.37, 0.44, 9.09], "O79": [1.0, 5.57, 5.15], "O80": [8.39, 5.31, 6.21], "O81": [0.62, 10.52, 1.11], "O82": [8.37, 2.8, 7.48], "O83": [9.88, 8.12, 5.76], "O84": [5.13, 9.24, 3.8], "O85": [0.14, 1.45, 6.0], "O86": [4.4, 1.28, 4.47], "O87": [6.14, 10.24, 1.61], "O88": [1.12, 1.51, 3.17], "O89": [9.79, 3.11, 10.33], "O90": [4.51, 4.16, 5.38], "O91": [5.55, 2.85, 2.65], "O92": [8.17, 1.18, 1.26], "O93": [6.62, 6.41, 4.37], "O94": [2.45, 6.37, 1.26], "O95": [9.14, 6.56, 0.51], "O96": [6.7, 7.16, 9.39], "O97": [1.72, 1.91, 0.62], "O98": [0.48, 6.57, 7.94], "O99": [3.46, 0.77, 2.1], "O100": [5.12, 5.5, 2.06], "O101": [5.79, 2.13, 7.78], "O102": [8.58, 5.16, 8.91], "O103": [5.59, 4.83, 7.69], "O104": [10.78, 8.09, 1.86], "C105": [6.17, 4.46, 10.26]}}, "gap_in_hse06_ev": 5.0, "gap_in_r2scan_ev": 3.91, "levels": [{"charges": "+2/+1", "above_valence_edge_in_hse06_ev": 2.47, "below_conduction_edge_in_hse06_ev": 2.54, "above_valence_edge_in_r2scan_ev": 1.46}, {"charges": "+1/0", "above_valence_edge_in_hse06_ev": 3.36, "below_conduction_edge_in_hse06_ev": 1.65, "above_valence_edge_in_r2scan_ev": 2.41}, {"charges": "0/−1", "above_valence_edge_in_hse06_ev": 2.33, "below_conduction_edge_in_hse06_ev": 2.67, "above_valence_edge_in_r2scan_ev": 1.43}, {"charges": "−1/−2", "above_valence_edge_in_hse06_ev": 3.9, "below_conduction_edge_in_hse06_ev": 1.11, "above_valence_edge_in_r2scan_ev": 3.09}, {"charges": "+1/−1", "above_valence_edge_in_hse06_ev": 2.84, "below_conduction_edge_in_hse06_ev": 2.16, "above_valence_edge_in_r2scan_ev": 1.92}], "vertical_levels": [{"from_charge": "+2", "to_charge": "+1", "above_valence_edge_in_hse06_ev": 4.59, "below_conduction_edge_in_hse06_ev": 0.42}, {"from_charge": "+1", "to_charge": "+2", "above_valence_edge_in_hse06_ev": 0.08, "below_conduction_edge_in_hse06_ev": 4.92}, {"from_charge": "+1", "to_charge": "0", "above_valence_edge_in_hse06_ev": 4.8, "below_conduction_edge_in_hse06_ev": 0.21}, {"from_charge": "0", "to_charge": "+1", "above_valence_edge_in_hse06_ev": 0.79, "below_conduction_edge_in_hse06_ev": 4.21}, {"from_charge": "−1", "to_charge": "0", "above_valence_edge_in_hse06_ev": 0.85, "below_conduction_edge_in_hse06_ev": 4.15}, {"from_charge": "−1", "to_charge": "−2", "above_valence_edge_in_hse06_ev": 5.12, "below_conduction_edge_in_hse06_ev": -0.11, "notes_on_hse06": ["Here it lies within the conduction band."]}, {"from_charge": "−2", "to_charge": "−1", "above_valence_edge_in_hse06_ev": 2.63, "below_conduction_edge_in_hse06_ev": 2.38}], "u_by_charge_in_hse06_ev": {"+1": 0.89, "0": -1.02, "−1": 1.56}, "states_in_hse06": [{"charge": "+2", "unpaired_electrons": 0, "carriers": "on or beside the defect", "lowest_of_the_charges_tried_at_fermi_levels": "below 2.47 eV", "formation_energy_in_r2scan_ev": 5.36, "correction_included_in_hse06_ev": 0.5, "bonds_of_the_added_C": "O at 1.28, Al at 1.99, Al at 2.04 Å", "new_bonds_between_anions": ["O102–C105 at 1.28 Å"], "unpaired_electrons_tried_in_either_method": [0, 2], "starts": {"HSE06": 1, "r²SCAN": 14}, "largest_force_ev_per_angstrom": 0.014, "relaxed_positions_of_atoms_that_moved_over_0.15_angstrom": {"Al1": [5.54, 6.0, 8.76], "Al2": [3.27, 5.62, 2.41], "Al3": [3.27, 7.69, 10.3], "Al4": [10.88, 7.6, 4.56], "Al5": [8.71, 6.94, 8.86], "Al7": [2.99, 4.87, 9.9], "Al9": [3.53, 0.49, 5.94], "Al10": [0.83, 5.22, 7.01], "Al14": [6.75, 5.86, 2.56], "Al15": [4.99, 2.76, 4.4], "Al16": [1.05, 9.88, 5.6], "Al19": [8.99, 7.87, 2.12], "Al21": [8.6, 10.03, 9.64], "Al22": [2.71, 5.21, 4.93], "Al23": [10.3, 8.49, 7.35], "Al25": [9.35, 3.87, 6.11], "Al27": [6.49, 8.29, 4.19], "Al28": [11.33, 3.91, 10.77], "Al29": [7.0, 1.72, 6.28], "Al30": [5.31, 4.0, 1.45], "Mg31": [6.52, 8.54, 0.57], "Mg32": [6.76, 9.28, 7.4], "Mg33": [8.58, 9.97, 5.0], "Mg35": [10.88, 4.92, 3.5], "Mg36": [6.22, 5.02, 5.54], "Mg37": [7.32, 2.38, 2.94], "Mg38": [1.11, 10.28, 9.13], "Mg41": [8.8, 4.37, 0.79], "Mg43": [0.36, 5.89, 0.54], "Mg44": [7.13, 3.76, 7.89], "O46": [10.3, 11.01, 4.73], "O49": [1.85, 8.73, 10.0], "O50": [1.22, 8.42, 4.59], "O51": [3.25, 6.58, 3.96], "O52": [3.47, 3.49, 8.85], "O53": [2.31, 4.31, 3.39], "O54": [5.1, 10.46, 7.32], "O55": [7.35, 4.25, 2.18], "O57": [10.73, 4.67, 1.63], "O59": [9.04, 8.69, 8.58], "O60": [0.16, 3.59, 6.97], "O61": [2.57, 5.01, 6.77], "O62": [7.45, 7.08, 1.59], "O63": [9.66, 6.76, 3.55], "O64": [8.08, 8.94, 3.33], "O65": [1.26, 4.73, 9.74], "O68": [9.78, 3.47, 4.44], "O69": [8.13, 10.85, 6.71], "O70": [6.64, 2.92, 5.01], "O72": [7.15, 8.43, 5.77], "O73": [3.55, 4.06, 1.04], "O74": [3.98, 0.84, 9.65], "O75": [3.84, 6.33, 9.24], "O76": [6.9, 10.19, 9.25], "O77": [8.48, 9.33, 0.88], "O79": [0.8, 5.63, 5.21], "O80": [8.18, 5.17, 6.35], "O82": [8.46, 2.6, 6.94], "O83": [9.73, 8.28, 5.74], "O85": [0.33, 1.15, 6.0], "O86": [4.43, 1.15, 4.6], "O88": [0.99, 1.5, 3.08], "O90": [4.31, 4.14, 5.23], "O91": [5.16, 2.76, 2.67], "O92": [8.26, 1.19, 1.5], "O93": [6.69, 6.46, 4.21], "O94": [2.41, 6.43, 1.07], "O95": [9.29, 5.99, -0.18], "O96": [6.94, 7.06, 8.57], "O98": [-0.27, 6.35, 7.8], "O100": [5.06, 5.6, 2.2], "O101": [5.9, 2.11, 7.63], "O102": [7.27, 4.09, 9.8], "O103": [5.46, 4.85, 7.39], "O104": [10.68, 8.05, 1.54], "C105": [6.15, 4.62, 10.13]}}, {"charge": "+1", "unpaired_electrons": 1, "carriers": "on or beside the defect", "lowest_of_the_charges_tried_at_fermi_levels": "above 2.47 eV and below 2.84 eV", "formation_energy_in_r2scan_ev": 6.82, "correction_included_in_hse06_ev": 0.14, "bonds_of_the_added_C": "O at 1.46, Al at 1.98, Al at 1.99, Mg at 2.21 Å", "new_bonds_between_anions": ["O102–C105 at 1.46 Å"], "atoms_with_most_spin": [{"atom": "C105", "spin": 0.7}, {"atom": "O102", "spin": 0.12, "from_the_added_atom_angstrom": 1.5, "bonds": "C at 1.46, Al at 1.89, Mg at 2.02, Mg at 2.17 Å"}], "other_minima": [{"uncorrected_energy_over_this_in_hse06_ev": 0.96, "unpaired_electrons": 1}], "unpaired_electrons_tried_in_either_method": [1, 3], "starts": {"HSE06": 2, "r²SCAN": 20}, "largest_force_ev_per_angstrom": 0.046, "relaxed_positions_of_atoms_that_moved_over_0.15_angstrom": {"Al1": [5.46, 6.09, 8.79], "Al4": [10.84, 7.62, 4.22], "Al5": [8.27, 7.0, 9.53], "Al7": [3.03, 4.81, 9.81], "Al8": [7.82, 10.34, 2.21], "Al9": [3.55, 0.5, 5.9], "Al10": [0.92, 5.26, 6.67], "Al11": [5.23, 0.68, 8.45], "Al14": [6.81, 5.87, 2.55], "Al16": [1.04, 9.74, 5.66], "Al17": [3.91, 3.79, 6.97], "Al21": [8.65, 9.96, 9.61], "Al22": [2.82, 5.13, 4.73], "Al25": [9.3, 3.84, 6.19], "Al27": [6.51, 8.27, 4.2], "Al29": [7.03, 1.77, 6.37], "Al30": [5.64, 3.97, 1.23], "Mg31": [6.34, 8.53, 0.41], "Mg32": [6.72, 9.21, 7.46], "Mg33": [8.58, 9.91, 5.03], "Mg35": [10.48, 4.86, 3.59], "Mg36": [6.28, 4.99, 5.56], "Mg37": [7.45, 2.33, 2.95], "Mg39": [9.44, 0.85, 7.12], "Mg41": [8.93, 4.52, 0.85], "Mg43": [0.59, 5.89, 0.79], "Mg44": [7.05, 3.81, 8.14], "Mg45": [3.27, 2.68, 2.08], "O49": [1.62, 8.63, 10.21], "O50": [1.3, 8.29, 4.71], "O52": [3.26, 3.48, 8.64], "O53": [2.75, 4.24, 3.17], "O54": [5.11, 10.48, 7.33], "O55": [7.5, 4.27, 2.19], "O60": [0.2, 3.63, 6.87], "O61": [2.63, 4.98, 6.52], "O62": [7.29, 7.11, 1.45], "O63": [9.41, 6.57, 3.51], "O64": [8.07, 8.83, 3.29], "O66": [4.46, 8.44, 0.15], "O68": [9.61, 3.32, 4.51], "O69": [8.15, 10.89, 6.73], "O70": [6.74, 2.85, 5.0], "O72": [7.15, 8.42, 5.79], "O73": [3.96, 3.8, 0.63], "O74": [4.02, 0.9, 9.67], "O75": [3.74, 6.35, 9.21], "O76": [6.95, 10.25, 9.27], "O77": [8.62, 9.25, 0.86], "O79": [0.84, 5.54, 4.85], "O80": [8.18, 5.17, 6.29], "O82": [8.44, 2.64, 7.15], "O83": [9.77, 8.17, 5.66], "O84": [5.07, 9.17, 3.94], "O85": [0.25, 1.14, 6.09], "O86": [4.51, 1.14, 4.58], "O88": [0.92, 1.51, 3.15], "O89": [9.88, 3.13, 10.49], "O90": [4.45, 4.08, 5.18], "O91": [5.38, 2.75, 2.57], "O92": [8.23, 1.13, 1.46], "O93": [6.64, 6.45, 4.2], "O94": [2.53, 6.35, 1.13], "O95": [9.46, 6.61, 0.39], "O96": [6.63, 7.46, 8.89], "O97": [1.9, 1.94, 0.66], "O98": [0.3, 6.41, 7.73], "O102": [7.86, 5.16, 9.63], "O103": [5.43, 4.95, 7.38], "O104": [10.84, 8.12, 2.25], "C105": [6.47, 4.88, 9.98]}}, {"charge": "0", "unpaired_electrons": 0, "carriers": "on or beside the defect", "formation_energy_in_r2scan_ev": 9.24, "bonds_of_the_added_C": "O at 1.65, Al at 1.88, Al at 2.03, Mg at 2.06 Å", "new_bonds_between_anions": ["O55–C105 at 1.64 Å"], "other_minima": [{"uncorrected_energy_over_this_in_hse06_ev": 0.07, "unpaired_electrons": 2}, {"uncorrected_energy_over_this_in_hse06_ev": 0.36, "unpaired_electrons": 2}], "unpaired_electrons_tried_in_either_method": [0, 2], "starts": {"HSE06": 3, "r²SCAN": 18}, "largest_force_ev_per_angstrom": 0.034, "relaxed_positions_of_atoms_that_moved_over_0.15_angstrom": {"Al1": [5.71, 5.84, 9.31], "Al4": [10.86, 7.58, 4.22], "Al10": [0.95, 5.35, 6.75], "Al14": [6.58, 5.88, 2.53], "Al23": [10.37, 8.43, 7.24], "Mg35": [10.12, 4.8, 3.57], "Mg41": [8.88, 4.54, 0.39], "Mg44": [6.86, 3.38, 8.85], "O55": [7.32, 4.58, 1.53], "O68": [9.26, 3.05, 3.74], "O79": [0.81, 5.54, 4.95], "O83": [9.81, 8.23, 5.61], "O93": [6.64, 6.32, 4.24], "O98": [0.48, 6.63, 7.74], "O100": [4.97, 5.49, 2.1], "O102": [8.88, 5.34, 8.86], "O104": [10.82, 8.09, 2.14], "C105": [6.54, 4.48, 10.57]}}, {"charge": "−1", "unpaired_electrons": 1, "carriers": "on or beside the defect", "lowest_of_the_charges_tried_at_fermi_levels": "above 2.84 eV and below 3.90 eV", "formation_energy_in_r2scan_ev": 10.67, "correction_included_in_hse06_ev": 0.22, "bonds_of_the_added_C": "Al at 1.88, Al at 1.98, Mg at 2.03, Mg at 2.33 Å", "atoms_with_most_spin": [{"atom": "C105", "spin": 0.76}], "unpaired_electrons_tried_in_either_method": [1], "starts": {"HSE06": 2, "r²SCAN": 17}, "largest_force_ev_per_angstrom": 0.011, "relaxed_positions_of_atoms_that_moved_over_0.15_angstrom": {"Al25": [9.29, 4.41, 7.11], "Mg35": [9.48, 4.7, 3.53], "Mg41": [8.57, 4.41, 0.75], "Mg44": [7.11, 3.71, 8.6], "O55": [7.71, 4.52, 2.54], "O80": [8.54, 5.13, 5.73], "O82": [8.44, 2.83, 7.35], "O83": [9.9, 8.0, 5.88], "O98": [0.7, 6.65, 7.98], "O100": [5.08, 5.45, 2.2], "O102": [8.66, 5.35, 8.45], "O104": [10.71, 8.11, 1.67], "C105": [6.42, 4.48, 10.34]}}, {"charge": "−2", "unpaired_electrons": 0, "lowest_of_the_charges_tried_at_fermi_levels": "above 3.90 eV", "formation_energy_in_r2scan_ev": 13.76, "correction_included_in_hse06_ev": 0.89, "bonds_of_the_added_C": "Al at 1.84, Al at 1.92, Mg at 1.99, Mg at 2.14 Å", "unpaired_electrons_tried_in_either_method": [0], "starts": {"HSE06": 1, "r²SCAN": 8}, "largest_force_ev_per_angstrom": 0.012, "relaxed_positions_of_atoms_that_moved_over_0.15_angstrom": {"Al2": [3.36, 5.54, 2.49], "Al25": [9.23, 4.42, 7.16], "Mg35": [9.51, 4.7, 3.54], "Mg41": [8.47, 4.45, 0.72], "O55": [7.77, 4.53, 2.61], "O73": [3.54, 3.92, 1.03], "O80": [8.52, 5.1, 5.73], "O83": [9.9, 7.98, 5.91], "O96": [6.7, 7.33, 9.2], "O98": [0.8, 6.69, 7.96], "O100": [5.08, 5.42, 2.25], "O101": [5.7, 2.16, 7.63], "O102": [8.84, 5.54, 8.41], "O104": [10.72, 8.14, 1.69], "C105": [6.52, 4.55, 10.34]}}]}